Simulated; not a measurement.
{"formula": "La5AgSe8", "space_group": "I-4", "property": "dielectric response", "method": {"name": "r²SCAN perturbation theory for the field, and r²SCAN+rVV10 finite displacements for the vibrations, at 0 K", "program": "dft", "known_error": "In our tests against measurements, in r²SCAN, electronic permittivities over 5, in transition metals' compounds, were typically 16% too high (12 crystals)."}, "notes": ["The indices and the reflectance, at normal incidence, hold well below the gap and above the vibrations, and the polarisability is by Clausius and Mossotti's relation. A single permittivity is a mean over directions, and the single index and the reflectance follow from the mean electronic permittivity. The principal indices are listed lowest first, and the birefringence is their spread.", "Tensors have x along a and y in the plane of a and b, and a Born tensor is that of the atom at its site's listed position, with a row for each direction of the field. An element's sites are numbered in the structure's order.", "The listed frequencies are harmonic, at Γ and transverse, with each degenerate set given once. Stability away from Γ wasn't calculated.", "The remaining notes are on the crystal's structure and ground state.", "r²SCAN+rVV10 puts Cu's and Ag's filled d levels too high, so such a compound's gap is typically 0.6 to 1.1 eV too narrow, and can close."], "caution": "Some of these results are doubtful; see the notes after them.", "structure": {"cell": {"a": 8.982, "c": 9.111}, "sites": [["Ag", "2a", 0, 0, 0], ["La", "2c", 0, 0.5, 0.25], ["La", "8g", 0.1303, 0.251, 0.6317], ["Se", "8g", 0.0684, 0.3176, 0.955], ["Se", "8g", 0.0777, 0.1806, 0.3138]], "relaxed_in": "r²SCAN+rVV10", "starting_structure": "a calculated one from the Materials Project"}, "values": {"static_permittivity": null, "electronic_permittivity": 8.55, "ionic_permittivity": null, "refractive_index": 2.92, "principal_refractive_indices": [2.905, 2.934, 2.934], "birefringence": 0.029, "reflectance_below_the_gap": 0.24, "electronic_polarisability_Å3_per_formula_unit": 62.8, "static_permittivity_tensor": null, "electronic_permittivity_tensor": [[8.61, 0, 0], [0, 8.61, 0], [0, 0, 8.44]], "born_charges_e": [{"site": "Ag", "mean": 1.61, "tensor": [[1.74, -0.09, 0], [0.09, 1.74, 0], [0, 0, 1.35]]}, {"site": "La1", "mean": 4.15, "tensor": [[4.03, -0.08, 0], [0.08, 4.03, 0], [0, 0, 4.4]]}, {"site": "La2", "mean": 4.19, "tensor": [[4.13, -0.11, 0.01], [-0.08, 4.27, -0.02], [0.01, 0.04, 4.16]]}, {"site": "Se1", "mean": -2.81, "tensor": [[-3.11, 0.01, -0.25], [-0.04, -2.26, -0.31], [-0.3, -0.27, -3.05]]}, {"site": "Se2", "mean": -2.82, "tensor": [[-3.04, 0.32, 0.24], [0.26, -2.87, 0.12], [0.4, 0.16, -2.55]]}], "infrared_active_frequencies_cm-1": [11, 40, 74, 76, 83, 88, 96, 100, 109, 114, 131, 138, 144, 149, 150, 153, 158, 160, 178, 179], "permittivity_that_each_adds": null, "other_optical_frequencies_cm-1": [71, 76, 105, 113, 123, 151, 161, 163, 173], "highest_polar_longitudinal_frequency_cm-1": 209}, "ground_state": {"method": "r²SCAN+rVV10", "program": "dft", "energy_above_hull_meV_per_atom": 16, "magnetic_order": "none"}, "notes_on_the_results": {"notes": ["The static permittivity is too unsure to count as a result. A polar vibration, at 11 cm⁻¹, is too near zero to tell whether the crystal would distort, since for such a vibration a real frequency under 20 cm⁻¹ can't be told from an imaginary one. As calculated, the static permittivity would be 23.7 in the plane of a and b and 41.4 along c, with a mean of 29.6. The polar vibrations' mean frequency, weighted by what each adds and taken over inverse squares, is only roughly 18 cm⁻¹.", "The lowest optical vibration's kinetic energy is 91% Ag, and the highest one's 97% Se."]}, "run_times": {"this_property": ["r²SCAN+rVV10 finite-difference Γ-point phonons with their ground state (14 atoms, 45 k-points): 4.2 min on 16 vCPUs (AMD EPYC).", "r²SCAN DFPT permittivity and Born charges with their ground state (14 atoms, 45 k-points, further k-points of its own for the field's response): 28 s on 16 vCPUs (AMD EPYC).", "Together these used 75 vCPU-minutes."]}}